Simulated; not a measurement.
{"formula": "YZrTe3", "space_group": "C2/m", "property": "optical response and colour of a metal", "method": {"name": "r²SCAN+rVV10", "program": "dft", "known_error": "In our tests on 21 metals, its reflectance near 633 nm missed the measured one by 4 percentage points in the median, but by 19 to 28 in copper, TiN and AuAl₂, and in an earlier test by 38 in VN."}, "notes": ["The spectrum is that of independent particles, without local fields or spin–orbit coupling. The free electrons' damping isn't calculated, but taken as 0.1 eV. The transitions between bands are smeared by 0.1 eV, and their lifetimes, which would smooth peaks and dips, are left out.", "A reflectance is a flat surface's at normal incidence, and the colour is that of its mirror reflection in daylight. They and ε are means over polarisations. The film is free-standing and has that mean ε, and the sunlight is AM1.5G. The sphere is far smaller than the wavelength, and a value for a range is a mean over photon energy.", "The lowest plasmon is taken as the first energy at which ε₁ rises through zero with an ε₂ under 2, or under 5 if that zero is sharp. The strongest peak of energy loss can lie far higher. Over 8 eV ε₁ often grazes zero, so the plasmon can be many eV wide, and another zero could have counted. Its energy hasn't been tested against measurement."], "values": {"unscreened_plasma_energy_of_free_electrons_eV": 2.87, "least_unscreened_plasma_energy_over_polarisations_eV": 2.12, "polarisation_of_plasmon_and_onset": "in the direction in which the crystal conducts best", "lowest_plasmon_eV": 16.42, "interband_onset_eV": null, "reflectance_percent": {"450 nm": 35, "550 nm": 35, "633 nm": 36, "650 nm": 35}, "permittivity_at_633_nm": {"ε1": 9.7, "ε2": 9.5}, "interband_ε2": {"0.5 eV": 13, "0.75 eV": 4.0, "1 eV": 5.1, "1.25 eV": 3.5, "1.5 eV": 4.9, "2 eV": 10, "3 eV": 8.0, "5 eV": 7.7}, "colour_CIELAB": {"L*": 66, "a*": 1, "b*": 2, "C*": 2}, "sunlight_absorbed_by_an_opaque_piece_percent": 64, "daylight_through_a_10_nm_film_percent": 40, "width_of_hyperbolic_range_eV": 0.0, "absorption_of_a_small_sphere_in_water_um2_per_um3": {"400 to 700 nm": 14, "700 to 1350 nm": 8.1}, "mean_interband_ε2_from_800_to_2500_nm": 5.0}, "structure": {"cell": {"a": 7.227, "b": 12.516, "c": 7.264, "beta": 109.93}, "sites": [["Y", "4g", 0, 0.1683, 0], ["Zr", "4h", 0, 0.3327, 0.5], ["Te", "4i", 0.2631, 0, 0.2544], ["Te", "8j", 0.245, 0.1587, 0.7352]], "relaxed_in": "r²SCAN+rVV10", "starting_structure": "a calculated one from the Alexandria database"}, "ground_state": {"method": "r²SCAN+rVV10", "program": "dft", "energy_above_hull_meV_per_atom": 93, "magnetic_order": "none"}, "notes_on_the_results": {"notes": ["The free electrons' plasma energy is 2.87 eV (3.3 at 46° from a, 3.1 at 26° from c and 2.1 along b). The plasmon is given for light polarised in the direction in which the crystal conducts best. That polarisation's ε₁ first rises through zero at 1.11 eV, but with an ε₂ of 3.2 that is too damped to count as a plasmon. With such a loss a zero counts only if its width is under a fifth of its energy, and this one's width is 0.28 eV, which depends on the assumed damping. The lowest zero that is sharp, or has little loss, is the plasmon at 16.42 eV.", "Up to 8 eV, the mean ε₂ of the transitions between bands has a local peak of 11 at 2.1 eV. For light polarised in the direction in which the crystal conducts best, the ε₂ of the transitions between bands is already over 1 at 0.3 eV, the lowest energy that is looked at, so no onset is given. A clear window, in which it stays under 1 just above the plasmon, is looked for only where the plasmon lies under 5 eV.", "At 633 nm, depending on the polarisation, the reflectance runs from 33 to 39%, a contrast of 7 points by the unrounded values.", "Between 0.5 and 5 eV, a small sphere of it in water absorbs with its most prominent peak at 0.97 eV, where its cross-section for each volume is 19 μm² per μm³ and ε is −3.7 + 3.0i for the polarisation that absorbs most. By 5 eV that cross-section has risen further, to 48. The sphere's plasmon needs ε₁ near −3.5 and a small ε₂.", "From 5.81 eV to 6.71 eV, ε₁ is negative for one polarisation and positive for another, and that is the widest of several such stretches. But to count as hyperbolic it has to be larger in size than ε₂ in both, and no such range is 0.05 eV wide. Within that stretch it comes nearest at 6.36 eV, where ε is −0.75 + 6.0i at 30° from c and 1.6 + 6.3i along b."]}, "run_times": {"this_property": ["r²SCAN+rVV10 single point with independent-particle optics (10 atoms, 6×6×6 k-mesh, 177 bands, k·p interpolation between the k-points): 87 s on 16 vCPUs (Intel Xeon)."]}}